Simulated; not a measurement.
{"formula": "BaVTeO6", "space_group": "P-31c", "property": "altermagnetism and spin splitting", "method": {"name": "r²SCAN", "program": "dft", "known_error": "Its classing of a given order agreed with a second analysis for all 137 antiferromagnets in our tests, so it is as sure as the calculated order and structure."}, "notes": ["These values belong to the calculated collinear order, which may well not be the real one, and another order would have others.", "The values leave out spin–orbit coupling.", "The remaining notes are on the crystal's structure and ground state.", "r²SCAN can choose the wrong magnetic order, or give one to a crystal that really has none."], "caution": "The crystal's structure or ground state is in some doubt; see the notes after the results.", "structure": {"cell": {"a": 5.203, "c": 11.444}, "sites": [["Ba", "2b", 0, 0, 0], ["V", "2c", "1/3", "2/3", 0.25], ["Te", "2d", "2/3", "1/3", 0.25], ["O", "12i", -0.0002, 0.3983, 0.654]], "relaxed_in": "r²SCAN", "starting_structure": "a calculated one from the Alexandria database"}, "values": {"is_altermagnet": false, "largest_spin_moment_within_a_sphere_μB": 0.77}, "ground_state": {"method": "r²SCAN", "program": "dft", "energy_above_hull_meV_per_atom": 55, "magnetic_order": "antiferromagnetic"}, "notes_on_the_results": {"notes": ["In the calculated order, spins are opposed in 2/3 of the V–V pairs at 5.20 Å and in 1/3 at 6.46 Å. The real crystal's pattern can be another.", "It isn't an altermagnet, since a translation takes one spin's atoms to the other's, which makes the two spins' bands the same at every k-point. None of the orders that were searched is one.", "The remaining notes are on the crystal's structure and ground state.", "Without a U, the gap in r²SCAN of a compound with moments on an open d shell can be several times too narrow."]}}